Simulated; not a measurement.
{"formula": "Sr6TeSe5", "space_group": "C2/m", "property": "Seebeck coefficient against doping and temperature", "of": {"carriers": "holes"}, "method": {"name": "Boltzmann equation at a constant relaxation time, on r²SCAN's bands with spin–orbit coupling and without rVV10", "program": "The DFT code and BoltzTraP2 26.3.1", "known_error": "In our only tests with gaps over 1 eV in r²SCAN, on three oxides and TiCoSb, whose gaps reach 2.2 eV, it fell short of all 14 measured coefficients, typically by a third."}, "notes": ["BoltzTraP2 interpolated the bands from 393 k-points that symmetry leaves distinct, and misses further points near the edges by about 1 meV.", "Each mass is that of one parabolic band with as many holes and the same conductivity or Seebeck coefficient.", "The values without an axis are for grains of all orientations side by side. In so low a symmetry the axes are the conductivity's principal ones, which are found anew at each doping and temperature.", "While one sign of carrier conducts, the coefficient depends on how the relaxation time changes with energy, and not on its length. The second set of values has scattering in proportion to the density of states, which in doped crystals missed measurements by more, nearly always falling short, and sometimes had the wrong sign.", "The highest power factor is sought among the dopings of 10¹⁷ to 10²¹ per cm³ that give the coefficient the carriers' own sign, and leave the Fermi level within 0.5 eV of the gap.", "Doping only moves the Fermi level in the static crystal's bands, which is crude at 10²¹ per cm³. Phonon drag and polarons are left out, and whether the crystal can be so doped or so heated isn't calculated.", "The remaining notes are on the crystal's structure and ground state.", "The gap in r²SCAN+rVV10 is typically 20 to 30% too narrow, by our tests.", "With spin–orbit coupling a gap in r²SCAN+rVV10 is usually too narrow, so it needn't be nearer the real one than the gap without."], "structure": {"cell": {"a": 7.737, "b": 13.398, "c": 7.733, "beta": 109.5}, "sites": [["Sr", "4i", 0.2582, 0, 0.7443], ["Sr", "8j", 0.2432, 0.3281, 0.7456], ["Te", "2a", 0, 0, 0], ["Se", "2d", 0, 0.5, 0.5], ["Se", "4g", 0, 0.3333, 0], ["Se", "4h", 0, 0.1649, 0.5]], "relaxed_in": "r²SCAN+rVV10", "starting_structure": "a calculated one from the Alexandria database"}, "values": {"net_doping_per_cm3": [1e+18, 1e+19, 1e+20, 1e+21], "seebeck_coefficient_microvolt_per_K": {"300 K": [501, 306, 132, 37], "600 K": [597, 400, 211, 70], "900 K": [654, 456, 262, 96]}, "seebeck_coefficient_with_scattering_by_density_of_states_microvolt_per_K": {"300 K": [429, 240, 86, 3], "600 K": [531, 334, 150, 13], "900 K": [585, 388, 196, 31]}, "seebeck_coefficient_by_axis_microvolt_per_K": {"best conducting": {"300 K": [496, 303, 132, 39], "600 K": [597, 400, 212, 72], "900 K": [655, 457, 264, 98]}, "second": {"300 K": [504, 308, 132, 36], "600 K": [598, 400, 211, 68], "900 K": [652, 454, 260, 93]}, "third": {"300 K": [503, 307, 132, 37], "600 K": [598, 400, 211, 69], "900 K": [653, 456, 262, 96]}}, "conductivity_over_relaxation_time_1e18_per_ohm_m_s": {"300 K": [0.038, 0.37, 3.6, 26], "600 K": [0.034, 0.34, 3.2, 24], "900 K": [0.029, 0.29, 2.8, 21]}, "conductivity_over_relaxation_time_by_axis_1e18_per_ohm_m_s": {"best conducting": {"300 K": [0.04, 0.39, 3.7, 27], "600 K": [0.035, 0.35, 3.3, 25], "900 K": [0.03, 0.3, 2.9, 22]}, "second": {"300 K": [0.037, 0.37, 3.6, 25], "600 K": [0.033, 0.33, 3.2, 23], "900 K": [0.029, 0.28, 2.7, 20]}, "third": {"300 K": [0.036, 0.36, 3.5, 25], "600 K": [0.033, 0.33, 3.1, 23], "900 K": [0.028, 0.28, 2.7, 20]}}, "fermi_level_below_the_valence_band_top_eV": {"300 K": [-0.08, -0.02, 0.07, 0.28], "600 K": [-0.22, -0.1, 0.03, 0.26], "900 K": [-0.4, -0.22, -0.03, 0.23]}, "conductivity_mass_in_electron_masses": {"300 K": [0.75, 0.75, 0.79, 1.1], "600 K": [0.84, 0.84, 0.87, 1.2], "900 K": [0.98, 0.98, 1.0, 1.4]}, "seebeck_mass_in_electron_masses": {"300 K": [1.1, 1.1, 1.1, 1.2], "600 K": [1.1, 1.1, 1.1, 1.2], "900 K": [1.2, 1.2, 1.2, 1.1]}, "highest_power_factor_over_relaxation_time_1e10_W_per_m_K2_s": {"300 K": 6.2, "600 K": 16, "900 K": 24}, "doping_at_that_power_factor_per_cm3": {"300 K": 1e+20, "600 K": 3e+20, "900 K": 4e+20}, "seebeck_coefficient_at_that_power_factor_microvolt_per_K": {"300 K": 134, "600 K": 145, "900 K": 165}, "gap_of_these_bands_eV": 2.32}, "ground_state": {"method": "r²SCAN+rVV10", "program": "dft", "energy_above_hull_meV_per_atom": 13, "magnetic_order": "none"}, "notes_on_the_results": {"notes": ["The bands have a gap of 2.32 eV, against a gap of 2.49 eV without spin–orbit coupling.", "Within 0.3 eV of their top, the valence bands have maxima at Γ (one valley, shared by 2 bands)."]}, "run_times": {"this_property": ["r²SCAN single point, 2 runs (12 atoms): 16 s (3×3×3 k-mesh) and 38 s (5×5×5 k-mesh) on 4 vCPUs (AMD EPYC).", "r²SCAN single point with band energies, 2 runs (12 atoms, 3×3×3 k-mesh): 12 s (bands at 45 k-points) and 13 s (bands at 81 k-points) on 16 vCPUs (AMD EPYC).", "r²SCAN single point with band energies (12 atoms, 3×3×3 k-mesh, bands at 11 k-points): 21 s on 4 vCPUs (AMD EPYC).", "r²SCAN+SOC single point with band energies, 3 runs (12 atoms, 3×3×3 k-mesh): from 26 s (bands at 39 k-points) to 2.4 min (bands at 200 k-points) on 16 vCPUs (AMD EPYC), summing to 5.0 min.", "BoltzTraP2, band interpolation and Boltzmann transport (12 atoms, 11 bands, 393 irreducible k-points): 6 s on 4 vCPUs (AMD EPYC).", "BoltzTraP2, band interpolation and search for valleys (12 atoms, 11 bands, 393 irreducible k-points): 4 s on 4 vCPUs (AMD EPYC).", "Together these used 92 vCPU-minutes."]}}